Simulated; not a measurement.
{"formula": "Bi2CrO6", "space_group": "Aea2", "property": "spin–orbit splittings at the band edges", "method": {"name": "r²SCAN with spin–orbit coupling", "program": "dft", "known_error": "In our tests on 11 semiconductors with no atom heavier than tellurium, r²SCAN's split-off energies were typically 5% under the measured ones (in Carrier and Wei, arXiv:cond-mat/0403409), while its gaps are usually too narrow, and its spin splittings have had only one test against measurement (Sakano et al., arXiv:1205.3005)."}, "notes": ["The bands, and so the gap, were made self-consistent with spin–orbit coupling, with no atom moved.", "Coordinates of k are in the reciprocal axes of the conventional cell.", "The remaining notes are on the crystal's structure and ground state.", "The gap in r²SCAN is typically 20 to 30% too narrow, by our tests."], "values": {"r²SCAN_gap_without_the_coupling_eV": 1.84, "r²SCAN_gap_with_the_coupling_eV": 1.76, "valence_top_at": "Γ", "conduction_bottom_at": "near k = (0.03, 0, 0.56)", "valence_spin_splitting_meV": 0, "valence_spin_splitting_coefficient_α_eV_Å": 0.07, "conduction_spin_splitting_meV": 9}, "measured": ["Measured on Bi2CrO6 (phase not stated): band gap 2.05 eV."], "structure": {"cell": {"a": 5.766, "b": 15.079, "c": 5.73}, "sites": [["Bi", "8b", 0.0161, 0.1693, 0], ["Cr", "4a", 0, 0, 0.5092], ["O", "8b", 0.1426, 0.0769, 0.6622], ["O", "8b", 0.1708, 0.4399, 0.8475], ["O", "8b", 0.2296, 0.248, 0.2776]], "relaxed_in": "r²SCAN", "starting_structure": "a guess, made by putting other elements into another crystal's structure, and relaxing or resizing it with learned potentials"}, "ground_state": {"method": "r²SCAN", "program": "dft", "energy_above_hull_meV_per_atom": 24, "magnetic_order": "none"}, "notes_on_the_results": {"notes": ["Without the coupling, neither edge is a threefold level that lies clear of the other bands, so no split-off energy is given.", "Spins at the valence edge: the band's two branches lie within 1 meV of each other. Near Γ they part by 2αk, with a linear coefficient α of 0.07 eV Å along [0 1 0] and next to nothing across it. The spins keep mostly to one axis, along [1 0 0]. Their component along it makes up 99% of their squared length, with each direction of k weighted by its splitting squared. Rashba's pattern makes up 40% of the spins' squared length, with the same weights.", "Spins at the conduction edge: the band's two branches lie 8.9 meV apart. The edge is a valley away from the k-points at which time reversal makes them meet, so it has no linear coefficient. Of such points the band comes nearest to the edge at the zone-boundary point k = (0.5, 0, 0), 43 meV higher, near which its branches part by 2αk, with α of 0.50 eV Å along [1 0 0] and next to nothing across it."]}, "run_times": {"this_property": ["r²SCAN+SOC single point with band energies (18 atoms, 36 k-points, with a search for the band edges over many further k-points): 58 s on 16 vCPUs (AMD EPYC)."]}}